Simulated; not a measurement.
{"formula": "CrPd2Pt", "space_group": "P4/mmm", "property": "altermagnetism and spin splitting", "method": {"name": "r²SCAN", "program": "dft", "known_error": "Its classing of a given order agreed with a second analysis for all 137 antiferromagnets in our tests, so it is as sure as the calculated order and structure."}, "notes": ["In the calculated order, spins are opposed in all of the Cr–Cr pairs at 3.90 Å and in none at 5.51 Å. The real crystal's pattern can be another.", "The values leave out spin–orbit coupling.", "The remaining notes are on the crystal's structure and ground state.", "r²SCAN puts the magnetic metals Cr, Fe and Co too low in energy beside many of their compounds, so one that has been made can seem unstable, most of all where that element is among its competing phases.", "r²SCAN can give a metal moments that are too large, or that the real one lacks, and can choose the wrong order."], "structure": {"cell": {"a": 3.898, "c": 3.894}, "sites": [["Cr", "1a", 0, 0, 0], ["Pd", "2e", 0, 0.5, 0.5], ["Pt", "1c", 0.5, 0.5, 0]], "relaxed_in": "r²SCAN", "starting_structure": "a calculated one from the Alexandria database"}, "values": {"is_altermagnet": false, "largest_spin_moment_within_a_sphere_μB": 3.37}, "ground_state": {"method": "r²SCAN", "program": "dft", "energy_above_hull_meV_per_atom": 12, "magnetic_order": "antiferromagnetic"}, "notes_on_the_results": {"notes": ["It isn't an altermagnet, since a translation takes one spin's atoms to the other's, which makes the two spins' bands the same at every k-point. None of the orders that were searched is one."]}}